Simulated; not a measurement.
{"property": "capture of carriers at a defect's level", "host": "monoclinic HfO₂", "formula": "HfO2", "space_group": "P2_1/c", "defect": "In on a site of Hf next to an interstitial Cu", "symbol": "In_Hf–Cu_i", "level": "(+2/+1)", "series": ["Capture at the levels of In_Hf–Cu_i in monoclinic HfO₂", "Capture at the (+2/+1) level of In_Hf in monoclinic HfO₂, alone and with a neighbouring defect", "Capture at the (+2/+1) level of Cu_i in monoclinic HfO₂, alone and with a neighbouring defect"], "method": "Every value is calculated by DFT, and not measured, in our plane-wave PAW DFT code. Each is under its method's name: the screened hybrid HSE06; DD-r²SCAN, which is r²SCAN with a share of 1/ε∞ = 0.22 of unscreened exact exchange; the middle-range hybrid HISS; or plain r²SCAN, whose gap is too narrow. The cell has 144 sites, on r²SCAN's lattice, with one mean-value k-point and smooth cutoffs centred on 510 eV (HSE06 and HISS) and 540 eV (DD-r²SCAN and r²SCAN). Each charge's start came from a search of many sites, shapes and spins in r²SCAN and HSE06, on an earlier build. HSE06 relaxed those starts. To find two states that a downhill path joins, one charge's structure is then given the other charge and relaxed. Each method relaxed both states at those spins, and followed each along the line through the minima, with closed shells kept unpolarised. Lower electronic states were searched for at both minima's structures, and not at the other points. The points take a looser SCF tolerance than the default, which moved a test's energy by under 0.2 meV. Where the carrier leaves its orbital on the defect, the difference of the two curves is extended as a straight line. Levels have Kumagai and Oba's correction (Phys. Rev. B 89, 195205), and count from that method's own band edges. The ions beyond the cell are added, as a second vibration that a point charge displaces, to the relaxation energies, Huang–Rhys factors, light, barriers and cross-sections. Cross-sections follow Alkauskas, Yan and Van de Walle (Phys. Rev. B 90, 075202), on each method's anharmonic curves. All take HSE06's electron–phonon coupling with the bands within 26 meV of the edge, uncorrected for the cell's charge, and a point charge's Sommerfeld factor at HSE06's harmonic mean mass. That analysis is by our own code. There is no spin–orbit coupling, dispersion term, vibrational entropy or narrowing of the gap by vibrations.", "lab_check": {"result": "This kind missed most of the marks that were set before it was compared with measurements. Only its levels passed. The figures are HSE06's, mostly for Si, Ge and GaN, and no gate oxide or silicon nitride was checked.", "levels": "Passed in HSE06 and DD-r²SCAN, and missed in the other two. 55 of 57 were found, and missed by 0.13 eV on average (10% of the gap), and by up to 0.67. DD-r²SCAN's missed by 0.13, HISS's by 0.18 and r²SCAN's by 0.28. Differences within a host missed by 0.14 eV, which is 90% of their mean size, though those over 0.2 eV had the right sign in 93% of pairs. The only three in oxides (Ga₂O₃ and ZnO) were all about 0.4 eV too shallow (34 to 71% of their depth). HSE06's gaps of GaN and AlN are 8% too narrow, and the other hybrids' 5 to 16% too wide. Oxides' gaps may be further off.", "relaxation_energies": "Missed. 20 were too large by 0.17 eV on average (53% of the measured mean), as an offset and not a factor, and the other hybrids' were larger still. In GaN about 0.07 eV of that comes from how the measured ones are defined. Changes within a host were good to 28%, and those over 0.1 eV had the right sign in 96% of pairs. Ten phonon energies were 37% too low, largely as they leave out the ions beyond the cell.", "light": "Missed. All 16 energies were too low, by 0.45 eV on average (17%; DD-r²SCAN's missed by 12% and HISS's by 11%) and by up to 1.3 in ZnO, though changes over 0.2 eV within a host all had the right sign. Ten widths in GaN were within 11% on average, but their order was unreliable.", "cross_sections": "Missed badly. 30 of 44 got a value. The 16 that release under three times their relaxation energy were off by a median factor of 10, and by up to 10⁵. The other 14 were off by a median factor of about 6,000, and by up to 10¹⁰ or more, nearly all too low, as were all 7 at attractive centres.", "barriers": "Missed. The cross-sections' own had a value for only 11, which missed by 0.02 eV on average, or as much as their size. Of the 16 classical barriers on the curves, 8 were under 0.1 eV, and the rest were 0.12 to 2.3 eV. So a high barrier or a small cross-section here doesn't show that the real capture is slow."}, "known_error": "A random sample, of 69 levels of 25 defects, was repeated in HSE06 in a cell about twice as large, at one k-point. In gaps over 2 eV the levels moved by 0.3% of the gap on average, the relaxation energies by 1.5% of their mean and the barriers by 5% of theirs. In narrower gaps those were 1.3%, 7% and 27%, the last mostly in a few cases. Cross-sections typically moved under twofold, but at worst by over 10⁵ (in Ge). By the later, fuller set of those repeats, about one in nine distances between the minima, and one in seven Huang–Rhys factors, moved by 10% or more. Searching 26 crossings in all coordinates changed their barriers by about 20% of their mean, and lowered 5 by over 0.1 eV. In a small cell, VASP's HSE06 repeated 172 sums of the two relaxation energies to 0.3% of their mean in the wider gaps, and to 0.5% in the narrower. In one more it ended in another electronic state, and was 55% higher. A barrier that rests on an extended curve is rough. Searching 61 defects again, with three times the random moves, found a lower state at 7 of their 183 stable charges (4%).", "definitions": "Q is the mass-weighted distance along the straight line from the higher charge's minimum (x = 0) to the lower's (x = 1). A charge's relaxation energy is its energy at the other's structure above its own minimum. Its phonon energy is from the cell's curvature along Q about that minimum, and its Huang–Rhys factor counts the phonons in its relaxation. A barrier on the curves is the least classical energy at which the two states meet, with the carrier at its band's edge. Tunnelling or a crossing off the line can make a real activation energy far lower, and a repulsive centre's field adds to it. Marcus's is (released − λ)²/4λ, for the mean relaxation energy λ, where the two are within twofold. A capture is inverted if it releases more than the final charge's relaxation energy. Light's energies are vertical ones, between the level and that band's edge. They're given where they lie in the gap and both charges keep the carrier on the defect, and don't show that it glows. A width is at half height, for a Gaussian. It takes one vibration along the line for all those in the cell, and so is narrower than they would give wherever soft and stiff ones both take part. A cross-section is for direct capture by many phonons alone, into one final structure, and is the coefficient over √(3kT/m), with the density-of-states mass. It leaves out capture through excited or hydrogen-like states, other vibrations, Auger capture and light, so a real one can be far larger. The carrier is taken to be in its band, though many oxides trap holes by themselves. A host's atom between the sites, with an empty site beside it, has sometimes just swung aside by about 1 Å, with its bonds whole. A small v is a vacancy.", "notes_with_values_in_HSE06_unless_they_name_another_method": ["In this host HSE06 traps a hole with no defect, about 0.11 eV from its band's edge. So a defect binds one only by as much as its level is deeper than that."], "band_gap_eV": {"HSE06": 5.72, "DD-r²SCAN": 6.58, "HISS": 6.58, "r²SCAN": 4.59}, "level_above_valence_band_eV": {"HSE06": 0.85, "DD-r²SCAN": 1.16, "HISS": 1.13, "r²SCAN": 0.54}, "distance_between_the_minima_u½Å": {"HSE06": 2.02, "DD-r²SCAN": 2.01, "HISS": 2.04, "r²SCAN": 1.91}, "longest_move_of_an_atom_Å": {"HSE06": 0.11, "DD-r²SCAN": 0.11, "HISS": 0.11, "r²SCAN": 0.1}, "part_of_each_relaxation_energy_from_ions_beyond_the_cell_eV": 0.28, "states": [{"charge": 2, "net_spin_μB": 0, "structure_in_HSE06": "One In lies 0.33 Å from a 7-fold site of Hf, with 7 O at 2.10 to 2.34 Å and 1 Cu at 2.56 Å. One Cu lies between the sites, with 4 O at 1.80 to 1.82 Å, 1 In at 2.56 Å and 1 Hf at 2.60 Å. Those two atoms are 2.56 Å apart.", "relaxation_energy_eV": {"HSE06": 1.02, "DD-r²SCAN": 1.06, "HISS": 1.14, "r²SCAN": 0.81}, "phonon_energy_meV": {"HSE06": 41, "DD-r²SCAN": 42, "HISS": 44, "r²SCAN": 38}, "Huang_Rhys_factor": {"HSE06": 21.0, "DD-r²SCAN": 22.0, "HISS": 23.0, "r²SCAN": 17.0}}, {"charge": 1, "net_spin_μB": 1, "structure_in_HSE06": "One In lies 0.30 Å from a 7-fold site of Hf, with 7 O at 2.11 to 2.38 Å and 1 Cu at 2.51 Å. One Cu lies between the sites, with 4 O at 1.90 to 1.92 Å, 1 In at 2.51 Å and 1 Hf at 2.58 Å. Those two atoms are 2.51 Å apart.", "relaxation_energy_eV": {"HSE06": 1.13, "DD-r²SCAN": 1.17, "HISS": 1.25, "r²SCAN": 0.97}, "phonon_energy_meV": {"HSE06": 40, "DD-r²SCAN": 41, "HISS": 43, "r²SCAN": 38}, "Huang_Rhys_factor": {"HSE06": 24.0, "DD-r²SCAN": 25.0, "HISS": 26.0, "r²SCAN": 21.0}}], "electron_capture": {"reaction": "In_Hf–Cu_i(+2) + e⁻ → In_Hf–Cu_i(+1)", "centre": "attractive", "energy_released_eV": {"HSE06": 4.87, "DD-r²SCAN": 5.42, "HISS": 5.44, "r²SCAN": 4.04}, "barrier_rests_on_an_extended_curve_in": "r²SCAN", "barrier_on_the_curves_eV": {"HSE06": "over 2.5", "DD-r²SCAN": "over 2.5", "HISS": "over 2.5"}, "Marcus's_barrier_eV": {"HSE06": "over 2.5", "DD-r²SCAN": "over 2.5", "HISS": "over 2.5", "r²SCAN": "over 2.5"}, "emitted_light_eV": {"HSE06": 3.74, "DD-r²SCAN": 4.25, "HISS": 4.19, "r²SCAN": 3.08}, "its_width_at_0_K_eV": {"HSE06": 0.59, "DD-r²SCAN": 0.6, "HISS": 0.62, "r²SCAN": 0.55}, "absorbed_light_that_frees_the_carrier_eV": {"DD-r²SCAN": 6.48}, "doubts_on_the_cross_section": "In HSE06 the capture releases over three times its relaxation energy, where one vibration gives far too little, and other routes usually take over. The coupling along the line is very weak, as it is where symmetry forbids it, so other vibrations, or a band just past the edge, may carry the capture. An attractive centre often captures much faster through its hydrogen-like states.", "direct_multiphonon_cross_section_at_300_K_cm²": {"HSE06": "under 1e-24", "DD-r²SCAN": "under 1e-24", "HISS": "under 1e-24", "r²SCAN": "under 1e-24"}, "in_HSE06": {"coupling_eV_per_u½Å": 0.0017, "coupling_taken_at": "In_Hf–Cu_i(+1)", "Sommerfeld_factor_at_300_K": 21.0}}, "hole_capture": {"reaction": "In_Hf–Cu_i(+1) + h⁺ → In_Hf–Cu_i(+2)", "centre": "repulsive", "energy_released_eV": {"HSE06": 0.85, "DD-r²SCAN": 1.16, "HISS": 1.13, "r²SCAN": 0.54}, "barrier_on_the_curves_eV": {"HSE06": 0.01, "DD-r²SCAN": 0.0, "HISS": 0.0, "r²SCAN": 0.03}, "Marcus's_barrier_eV": {"HSE06": 0.01, "DD-r²SCAN": 0.0, "HISS": 0.0, "r²SCAN": 0.03}, "emitted_light_eV": {"DD-r²SCAN": 0.1}, "absorbed_light_that_frees_the_carrier_eV": {"HSE06": 1.98, "DD-r²SCAN": 2.33, "HISS": 2.39, "r²SCAN": 1.51}, "direct_multiphonon_cross_section_at_300_K_cm²": {"HSE06": 1.6e-17, "DD-r²SCAN": 2.2e-17, "HISS": 2.2e-17, "r²SCAN": 8.9e-18}, "its_range_among_the_hybrids_in_decades": 0.1, "in_HSE06": {"coupling_eV_per_u½Å": 0.032, "coupling_taken_at": "In_Hf–Cu_i(+2)", "Sommerfeld_factor_at_300_K": 0.0014, "coefficient_at_300_K_cm³_per_s": 1.1e-10, "cross_section_cm²": {"150 K": 2.5e-18, "450 K": 3.6e-17}, "its_activation_energy_near_300_K_eV": 0.06}}, "agreement_between_methods": {"the_level_lies": {"in the gap's lower half": "HSE06, DD-r²SCAN, HISS and r²SCAN"}, "the_lower_barrier_on_the_curves_is": {"the hole's": "HSE06, DD-r²SCAN, HISS and r²SCAN"}, "the_electron's_capture_is": {"inverted": "HSE06, DD-r²SCAN, HISS and r²SCAN"}, "the_hole's_capture_is": {"not inverted": "HSE06, HISS and r²SCAN", "inverted": "DD-r²SCAN"}, "range_of_λ_among_the_hybrids_as_percent_of_its_mean": 11}, "atoms_in_HSE06": {"orbital_that_takes_the_carrier": "By Löwdin's projections at x = 0.5 and one k-point, which can make like atoms differ, it has 38% on Cu1 (mostly d), 14% on O1 (mostly p), 13% on O2 (mostly p), 13% on O4 (mostly p) and 13% on O3 (mostly p), and 1% on the half of the atoms that is furthest from the defect.", "bonds_and_near_distances_that_change_most_Å_from_+2_to_+1": ["O4–Cu1 1.818 → 1.925", "O3–Cu1 1.811 → 1.913", "O2–Cu1 1.807 → 1.909", "O1–Cu1 1.801 → 1.901", "Hf3–O4 2.314 → 2.215", "Hf2–O2 2.273 → 2.183"], "columns": "atom | place at x = 0, in Å from the defect's middle | move to x = 1, in Å | moments at x = 0 and 1, in μB | Bader charges likewise", "nearest_atoms": ["Cu1 | 0.95 -0.09 -0.85 | -0.04 -0.01 0.00 | 0.00 0.65 | 1.26 1.11", "In1 | -0.95 0.09 0.85 | 0.05 0.01 0.01 | 0.00 0.00 | 2.02 2.01", "O1 | 0.54 1.50 -0.11 | -0.04 0.08 0.03 | 0.00 0.08 | -1.19 -1.30", "O2 | 1.07 -0.88 0.77 | 0.01 -0.05 0.10 | 0.00 0.08 | -1.21 -1.31", "O3 | 1.43 -1.66 -1.63 | 0.04 -0.09 -0.04 | 0.00 0.08 | -1.22 -1.33", "O4 | 0.96 0.69 -2.49 | 0.00 0.03 -0.10 | 0.00 0.08 | -1.23 -1.33", "O5 | -2.41 1.30 1.75 | 0.02 0.00 -0.01 | 0.00 0.00 | -1.38 -1.39", "O6 | -1.87 -1.49 1.92 | 0.01 0.00 0.00 | 0.00 0.00 | -1.38 -1.38", "O7 | 0.05 0.80 2.60 | 0.00 -0.01 0.04 | 0.00 0.00 | -1.34 -1.35", "O8 | -1.37 -1.35 -0.75 | 0.01 0.01 0.00 | 0.00 0.00 | -1.39 -1.39", "O9 | -1.86 1.22 -0.99 | -0.01 0.00 -0.01 | 0.00 0.00 | -1.39 -1.39", "Hf1 | 2.92 -0.32 -2.54 | -0.06 -0.01 0.01 | 0.00 0.00 | 2.73 2.73", "O10 | 3.32 1.14 -1.01 | -0.01 0.00 0.00 | 0.00 0.00 | -1.41 -1.41", "Hf2 | 1.78 -0.25 2.84 | 0.00 -0.03 -0.01 | 0.00 0.01 | 2.78 2.78", "Hf3 | 0.17 0.06 -4.57 | 0.01 0.03 0.01 | 0.00 0.01 | 2.78 2.78"]}, "curves_in_HSE06": {"columns": "x | Q in u½Å | the cell's energy in eV above its own minimum, of In_Hf–Cu_i(+2) | of In_Hf–Cu_i(+1). Brackets mark a point that the curve leaves out, as one charge's electrons are changing their state there or before it, and a dash one that wasn't obtained.", "points": ["-1.62 | -3.27 | 2.622 | 6.585", "-1.22 | -2.46 | 1.419 | 4.585", "-0.82 | -1.66 | 0.617 | 2.998", "-0.42 | -0.85 | 0.153 | 1.761", "0.00 | 0.00 | 0.000 | 0.847", "0.25 | 0.50 | 0.050 | 0.468", "0.50 | 1.01 | 0.195 | 0.204", "0.75 | 1.51 | 0.426 | 0.050", "1.00 | 2.02 | 0.733 | 0.000", "1.42 | 2.86 | 1.382 | 0.133", "1.89 | 3.81 | (2.240) | 0.589", "2.38 | 4.80 | (3.175) | 1.389", "2.91 | 5.87 | – | 2.586"]}, "host_crystal": {"primitive_cell_Å": ["5.1136 0.0000 -0.0068", "0.0000 5.1816 0.0000", "-0.8647 0.0000 5.2237"], "supercell_matrix": [[-1, 2, -1], [1, 2, 1], [2, -1, -1]], "nearest_image_Å": 12.4, "means_over_directions_in_r²SCAN": {"optical_permittivity": 4.55, "static_permittivity": 17.6, "mean_longitudinal_optical_phonon_meV": 83}, "masses_of_one_band_and_valley_in_HSE06": {"electron": {"density_of_states": 1.6, "harmonic_mean": 1.3}, "hole": {"density_of_states": 3.1, "harmonic_mean": 2.7}}}, "run_times": ["HSE06 relaxation and search for lower electronic states in our DFT code, 3 runs (145 atoms): 32 to 43 s each on one H100.", "HSE06 in our DFT code: both charges' relaxations, the points of both curves, and the searches for lower electronic states (145 atoms): 253 s on one H100.", "HSE06 relaxation of the perfect supercell, and band edges in the primitive cell, in our DFT code (144 atoms): 19 s on one H200.", "HSE06 electron–phonon couplings with the band edges in our DFT code (145 atoms): 166 s on one H100.", "DD-r²SCAN in our DFT code: both charges' relaxations, the points of both curves, and the searches for lower electronic states (145 atoms): 375 s on one H100.", "DD-r²SCAN relaxation of the perfect supercell, and band edges in the primitive cell, in our DFT code (144 atoms): 17 s on one H200.", "HISS in our DFT code: both charges' relaxations, the points of both curves, and the searches for lower electronic states (145 atoms): 309 s on one H100.", "HISS relaxation of the perfect supercell, and band edges in the primitive cell, in our DFT code (144 atoms): 49 s on one H200.", "r²SCAN in our DFT code: both charges' relaxations, the points of both curves, and the searches for lower electronic states (145 atoms): 1,895 s on 32 vCPUs (AMD EPYC 9755).", "r²SCAN relaxation of the perfect supercell, and band edges in the primitive cell, in our DFT code (144 atoms): 20 s on 32 vCPUs (AMD EPYC)."]}